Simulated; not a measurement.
{"formula": "Nd2GeCl2", "space_group": "P-3m1", "property": "effective masses", "method": {"name": "r²SCAN+rVV10 without spin–orbit coupling or phonons, as the bare bands' conductivity masses, averaged over each edge's carriers at 300 K", "program": "Our DFT code and BoltzTraP2 26.3.1"}, "notes": ["A carrier's mass is the harmonic mean over directions.", "The distance to the next band is the least at one k-point, among the states within 0.1 eV of the edge.", "Real 4f levels, which are left out, can lie within the gap, and then take the place of a band edge.", "Spin–orbit coupling splits a degenerate valence top, and can make the holes' density-of-states mass lighter.", "The remaining notes are on the crystal's structure and ground state.", "Nd is calculated as trivalent, with its 4f electrons held in the core, so their moment and levels are left out. Its PAW file is pslibrary's, regenerated with an added f projector that was set by agreement with VASP.", "Nd is really divalent in salts such as its diiodide, but is held trivalent here. So this crystal may really lie above a mixture that holds Nd²⁺."], "caution": "Some of these results are doubtful; see the notes after them.", "structure": {"cell": {"a": 4.248, "c": 9.055}, "sites": [["Nd", "2d", "1/3", "2/3", 0.1855], ["Ge", "1a", 0, 0, 0], ["Cl", "2d", "1/3", "2/3", 0.6438]], "relaxed_in": "r²SCAN+rVV10", "starting_structure": "a calculated one from the Alexandria database"}, "values": {"electron_mass_mₑ": 0.28, "electron_masses_by_direction_mₑ": {"in the ab plane": 0.22, "along c": 0.75}, "electron_density_of_states_mass_mₑ": 0.91, "effective_density_of_conduction_states_at_300_K_per_cm3": 2.2e+19, "conduction_bottom_at": "M", "distance_to_the_next_conduction_band_eV": 2.4, "hole_mass_mₑ": 1.0, "hole_masses_by_direction_mₑ": {"in the ab plane": 0.71, "along c": 10}, "hole_density_of_states_mass_mₑ": 2.3, "effective_density_of_valence_states_at_300_K_per_cm3": 8.8e+19, "valence_top_at": "Γ", "distance_to_the_next_valence_band_eV": 0.0}, "ground_state": {"method": "r²SCAN+rVV10", "program": "our DFT code", "energy_above_hull_meV_per_atom": 0, "magnetic_order_without_4f_moments": "none"}, "notes_on_the_results": {"notes": ["Two bands meet at the valence top, to within 5 meV.", "The gap of these bands, 0.22 eV, is well under HSE06's, 0.41, so a light band's mass is probably too light.", "The remaining notes are on the crystal's structure and ground state.", "In r²SCAN+rVV10, a gap as narrow as this crystal's is often half the real one, or less."], "on_the_method": {"known_error": "These bands' gap is far from HSE06's, which our tests don't cover, and a light band's mass can then be off by a factor of two or more."}}, "run_times": {"this_property": ["Our DFT code, r²SCAN+rVV10 single point with band energies, 2 runs (5 atoms, 243 k-points): 7 s (bands at 1 k-point) and 10 s (bands at 54 k-points) on 4 vCPUs (Intel Xeon).", "Our DFT code, r²SCAN+rVV10 single point with band energies, 5 runs (5 atoms, 243 k-points): from 5 s (bands at 256 k-points) to 11 s (bands at 320 k-points) on 16 vCPUs (Intel Xeon), summing to 40 s.", "BoltzTraP2, band interpolation and Boltzmann transport (5 atoms, 3 bands, 743 irreducible k-points): 42 s on 4 vCPUs (AMD EPYC).", "Together these used 15 vCPU-minutes."]}}